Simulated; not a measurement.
{"formula": "Nb3Al2C", "space_group": "P4_132", "property": "core-level binding energy in X-ray photoemission", "of": {"line": "Al 2p3/2"}, "method": {"name": "HSE06 without the valence electrons' spin–orbit coupling, with a core electron lifted to the Fermi level on one atom in a supercell of 48 atoms, and the valence electrons relaxed (ΔSCF)", "program": "dft", "known_error": "In our tests without moments, this calculation in HSE06 missed 25 measured lines of B to Ti by 0.45 eV on average, mostly on the low side."}, "notes": ["The energies are the calculation's own, with no measured line to set their scale. In the supercell, the DFT code's search for a lower state of the electrons was off. Satellites, vibrations and surfaces are left out."], "values": {"binding_energy_from_the_fermi_level_eV": 72.43, "counted_from": "the Fermi level"}, "structure": {"cell": {"a": 7.095}, "sites": [["Nb", "12d", 0.125, 0.2056, 0.4556], ["Al", "8c", 0.0708, 0.0708, 0.0708], ["C", "4a", 0.375, 0.375, 0.375]], "relaxed_in": "r²SCAN", "starting_structure": "a calculated one from the Materials Project"}, "ground_state": {"method": "r²SCAN", "program": "dft", "energy_above_hull_meV_per_atom": 0, "magnetic_order": "none"}, "notes_on_the_results": {"notes": ["The same calculation in plain r²SCAN gives 73.89 eV. Part of that difference is the core's own, and alike in all of the element's crystals."]}, "run_times": {"this_property": ["HSE06 single point (24 atoms, 54 k-points): 97 s on 16 vCPUs (AMD EPYC).", "HSE06 ΔSCF core-level binding energy from a ground state and a spin-polarised core-hole run (48 atoms, 3×3×3 k-mesh): 29 min on 16 vCPUs (AMD EPYC).", "r²SCAN single point (24 atoms, 54 k-points): 15 s on 4 vCPUs (AMD EPYC).", "r²SCAN ΔSCF core-level binding energy from a ground state and a spin-polarised core-hole run (48 atoms, 3×3×3 k-mesh): 53 s on 16 vCPUs (AMD EPYC).", "Together these used 8.3 vCPU-hours."]}}